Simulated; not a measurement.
{"series": "Se_W in monolayer WSe₂", "what_changes": "the biaxial strain", "about": "These values are gathered from the members' own records, and the series may have further members that aren't given here. A pair of members is compared in the methods that have both. The methods disagree on it if two put it in opposite orders, each by more than any stated margin, and it's otherwise too close to tell if one is within that margin. Signs are counted likewise. A percentage is null where the mean size is within the margin. Agreement between methods doesn't show that they're right.", "quantities": [{"quantity": "the neutral defect's formation energy, with every element from its own phase, in eV", "methods_and_checks": ["Plane-wave DFT, of single defects or pairs in free-standing monolayers, in cells of 72 to 252 sites at Γ, with no spin–orbit coupling. Each charge's lowest shape and spin was searched for, and charged cells are corrected to a lone defect. HSE06, r²SCAN+rVV10 and rev-vdW-DF2 are relaxed on their own lattices. The screened hybrid, whose exact exchange follows the sheet's screening, is a single point on HSE06's structure. X_Y is X on a site of Y, v a vacancy, ad an adatom and i an interstitial. The levels missed their lab check, by about 15% of the gap against 12 that were measured on substrates, and ordered those no better than chance. HSE06's type of doping was right in 24 of 26 cases. No formation energy was checked against a measurement."], "members": [{"member": "-2%", "HSE06": 6.09, "r²SCAN+rVV10": 5.61, "rev-vdW-DF2": 5.21}, {"member": "0%", "HSE06": 5.52, "r²SCAN+rVV10": 5.02, "rev-vdW-DF2": 4.68}, {"member": "+2%", "HSE06": 4.85, "r²SCAN+rVV10": 4.37, "rev-vdW-DF2": 4.08}, {"member": "+4%", "HSE06": 4.09, "r²SCAN+rVV10": 3.63, "rev-vdW-DF2": 3.4}], "agreement": {"margin": 0.1, "all methods": {"on_each_member's_sign": {"agree": 4, "disagree": 0}, "on_each_pair's_order": {"agree": 6, "disagree": 0}}, "r²SCAN+rVV10 against HSE06": {"on_each_member's_sign": {"agree": 4, "disagree": 0}, "on_each_pair's_order": {"agree": 6, "disagree": 0}, "mean_difference": -0.48, "mean_absolute_difference_as_percent_of_the_mean_size": 9.3, "mean_absolute_difference_in_changes_between_members_as_percent_of_their_mean_size": 1.8}, "rev-vdW-DF2 against HSE06": {"on_each_member's_sign": {"agree": 4, "disagree": 0}, "on_each_pair's_order": {"agree": 6, "disagree": 0}, "mean_difference": -0.795, "mean_absolute_difference_as_percent_of_the_mean_size": 15.5, "mean_absolute_difference_in_changes_between_members_as_percent_of_their_mean_size": 9.6}}}, {"quantity": "the (+1/0) level, in eV above the middle of each method's own gap", "methods_and_checks": ["Plane-wave DFT, of single defects or pairs in free-standing monolayers, in cells of 72 to 252 sites at Γ, with no spin–orbit coupling. Each charge's lowest shape and spin was searched for, and charged cells are corrected to a lone defect. HSE06, r²SCAN+rVV10 and rev-vdW-DF2 are relaxed on their own lattices. The screened hybrid, whose exact exchange follows the sheet's screening, is a single point on HSE06's structure. X_Y is X on a site of Y, v a vacancy, ad an adatom and i an interstitial. The levels missed their lab check, by about 15% of the gap against 12 that were measured on substrates, and ordered those no better than chance. HSE06's type of doping was right in 24 of 26 cases. No formation energy was checked against a measurement."], "members": [{"member": "-2%", "note": "HSE06's gap is 2.15 eV.", "HSE06": -0.88, "screened hybrid": -0.85, "r²SCAN+rVV10": -0.82, "rev-vdW-DF2": -0.82}, {"member": "0%", "note": "HSE06's gap is 2.08 eV.", "HSE06": -0.84, "screened hybrid": -0.81, "r²SCAN+rVV10": -0.8, "rev-vdW-DF2": -0.85}, {"member": "+2%", "note": "HSE06's gap is 1.79 eV.", "HSE06": -0.7, "screened hybrid": -0.69, "r²SCAN+rVV10": -0.7, "rev-vdW-DF2": -0.75}, {"member": "+4%", "note": "HSE06's gap is 1.49 eV.", "HSE06": -0.64, "screened hybrid": -0.64, "r²SCAN+rVV10": -0.69, "rev-vdW-DF2": -0.71}], "agreement": {"margin": 0.1, "all methods": {"on_each_member's_sign": {"agree": 4, "disagree": 0}, "on_each_pair's_order": {"agree": 2, "disagree": 0, "too_close_to_tell": 4}}, "screened hybrid against HSE06": {"on_each_member's_sign": {"agree": 4, "disagree": 0}, "on_each_pair's_order": {"agree": 4, "disagree": 0, "too_close_to_tell": 2}, "mean_difference": 0.0175, "mean_absolute_difference_as_percent_of_the_mean_size": 2.3, "mean_absolute_difference_in_changes_between_members_as_percent_of_their_mean_size": 12.8}, "r²SCAN+rVV10 against HSE06": {"on_each_member's_sign": {"agree": 4, "disagree": 0}, "on_each_pair's_order": {"agree": 3, "disagree": 0, "too_close_to_tell": 3}, "mean_difference": 0.0125, "mean_absolute_difference_as_percent_of_the_mean_size": 4.9, "mean_absolute_difference_in_changes_between_members_as_percent_of_their_mean_size": 43.0}, "rev-vdW-DF2 against HSE06": {"on_each_member's_sign": {"agree": 4, "disagree": 0}, "on_each_pair's_order": {"agree": 2, "disagree": 0, "too_close_to_tell": 4}, "mean_difference": -0.0175, "mean_absolute_difference_as_percent_of_the_mean_size": 6.2, "mean_absolute_difference_in_changes_between_members_as_percent_of_their_mean_size": 50.0}}}, {"quantity": "the (0/-1) level, in eV above the middle of each method's own gap", "methods_and_checks": ["Plane-wave DFT, of single defects or pairs in free-standing monolayers, in cells of 72 to 252 sites at Γ, with no spin–orbit coupling. Each charge's lowest shape and spin was searched for, and charged cells are corrected to a lone defect. HSE06, r²SCAN+rVV10 and rev-vdW-DF2 are relaxed on their own lattices. The screened hybrid, whose exact exchange follows the sheet's screening, is a single point on HSE06's structure. X_Y is X on a site of Y, v a vacancy, ad an adatom and i an interstitial. The levels missed their lab check, by about 15% of the gap against 12 that were measured on substrates, and ordered those no better than chance. HSE06's type of doping was right in 24 of 26 cases. No formation energy was checked against a measurement."], "members": [{"member": "-2%", "note": "HSE06's gap is 2.15 eV.", "HSE06": 0.19, "screened hybrid": 0.21, "r²SCAN+rVV10": 0.22, "rev-vdW-DF2": 0.29}, {"member": "0%", "note": "HSE06's gap is 2.08 eV.", "HSE06": 0.25, "screened hybrid": 0.28, "r²SCAN+rVV10": 0.3, "rev-vdW-DF2": 0.33}, {"member": "+2%", "note": "HSE06's gap is 1.79 eV.", "HSE06": 0.43, "screened hybrid": 0.46, "r²SCAN+rVV10": 0.49, "rev-vdW-DF2": 0.5}, {"member": "+4%", "note": "HSE06's gap is 1.49 eV.", "HSE06": 0.57, "screened hybrid": 0.58, "r²SCAN+rVV10": 0.57, "rev-vdW-DF2": 0.6}], "agreement": {"margin": 0.1, "all methods": {"on_each_member's_sign": {"agree": 4, "disagree": 0}, "on_each_pair's_order": {"agree": 4, "disagree": 0, "too_close_to_tell": 2}}, "screened hybrid against HSE06": {"on_each_member's_sign": {"agree": 4, "disagree": 0}, "on_each_pair's_order": {"agree": 5, "disagree": 0, "too_close_to_tell": 1}, "mean_difference": 0.0225, "mean_absolute_difference_as_percent_of_the_mean_size": 6.3, "mean_absolute_difference_in_changes_between_members_as_percent_of_their_mean_size": 5.3}, "r²SCAN+rVV10 against HSE06": {"on_each_member's_sign": {"agree": 4, "disagree": 0}, "on_each_pair's_order": {"agree": 4, "disagree": 0, "too_close_to_tell": 2}, "mean_difference": 0.035, "mean_absolute_difference_as_percent_of_the_mean_size": 9.7, "mean_absolute_difference_in_changes_between_members_as_percent_of_their_mean_size": 15.2}, "rev-vdW-DF2 against HSE06": {"on_each_member's_sign": {"agree": 4, "disagree": 0}, "on_each_pair's_order": {"agree": 4, "disagree": 0, "too_close_to_tell": 2}, "mean_difference": 0.07, "mean_absolute_difference_as_percent_of_the_mean_size": 19.4, "mean_absolute_difference_in_changes_between_members_as_percent_of_their_mean_size": 16.7}}}]}